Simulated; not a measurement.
{"material": "amorphous Sb₂₅Ge₁₃Se₃₇Te₂₅", "nominal_atomic_percent": {"Ge": 13.0, "Sb": 25.0, "Se": 37.0, "Te": 25.0}, "how_its_cells_were_made": "A learned potential (a NEP) cooled 6 melts of about 100 atoms (starting temperature 1200 K) at 0.7 K/ps, under 0.3 GPa, and another, PET-MAD, annealed them. VASP, in r²SCAN+rVV10 without spin, then relaxed each glass's atoms and volume at 0 K. The melts were cooled under a load, which was chosen to bring six trial glasses near their measured densities. So fast a quench leaves more disorder than a real glass has, and the composition may really crystallise or unmix.", "cell": "Number 2 of 6. One cell's values scatter about the glass's.", "atoms_in_the_cell": {"Ge": 13, "Sb": 26, "Se": 38, "Te": 26}, "structure": {"method": "A learned potential's quench, last relaxed in r²SCAN+rVV10 by our DFT code.", "cubic_cell_side_angstrom": 14.939, "positions_angstrom": {"Ge": [[8.32, 7.94, 1.71], [2.54, 7.33, 4.22], [6.3, 11.77, 7.01], [7.86, 12.39, 11.83], [13.11, 2.03, 8.68], [3.54, 0.11, 2.45], [3.33, 8.08, 10.65], [13.35, 3.01, 12.2], [6.51, 14.45, 9.4], [0.23, 10.15, 9.52], [8.16, 5.35, 0.11], [4.18, 8.84, 7.36], [3.1, 11.37, 7.86]], "Sb": [[7.59, 6.46, 11.38], [3.81, 0.09, 6.69], [7.14, 11.8, 0.8], [11.74, 10.32, 10.13], [0.19, 13.55, 7.46], [12.95, 2.04, 4.84], [1.2, 3.98, 7.04], [3.64, 1.12, 13.99], [0.08, 14.66, 11.9], [12.63, 10.48, 0.99], [9.96, 2.09, 7.21], [9.44, 9.36, 13.29], [0.16, 4.86, 3.05], [4.9, 9.45, 2.42], [13.08, 6.86, 13.78], [1.73, 7.46, 14.89], [11.41, 13.18, 4.42], [8.2, 14.3, 1.91], [4.63, 4.07, 5.02], [6.78, 2.51, 11.81], [11.79, 1.0, 0.43], [9.24, 7.98, 7.57], [8.89, 4.92, 3.82], [5.11, 10.07, 12.82], [0.99, 5.69, 11.68], [0.51, 13.66, 0.71]], "Se": [[3.69, 3.12, 7.32], [6.38, 9.52, 6.39], [3.89, 6.49, 6.03], [0.4, 5.18, 14.5], [5.33, 8.08, 9.38], [1.06, 2.94, 4.63], [5.18, 14.72, 0.73], [8.91, 4.71, 12.88], [0.56, 2.17, 12.78], [10.62, 13.25, 1.96], [0.18, 11.05, 0.73], [1.89, 13.47, 13.36], [0.14, 8.06, 12.54], [4.87, 0.81, 4.32], [5.66, 12.68, 12.67], [13.33, 8.53, 9.2], [13.42, 5.02, 10.96], [12.03, 9.38, 13.07], [1.63, 7.1, 9.36], [4.29, 12.49, 5.85], [5.91, 11.74, 3.1], [12.24, 1.43, 10.8], [10.08, 6.41, 1.12], [0.54, 1.88, 8.59], [13.61, 12.11, 10.08], [1.52, 14.73, 5.55], [5.63, 12.2, 9.28], [2.25, 13.4, 9.05], [7.63, 7.28, 3.88], [9.16, 10.16, 1.65], [8.55, 14.31, 10.61], [2.84, 9.67, 3.97], [11.99, 3.31, 14.1], [2.34, 13.03, 2.52], [2.95, 10.35, 11.29], [6.74, 7.3, 0.03], [11.88, 0.27, 7.57], [12.68, 3.82, 2.97]], "Te": [[6.3, 4.48, 9.86], [8.62, 12.88, 6.71], [0.07, 6.95, 5.0], [3.83, 6.77, 12.86], [9.07, 0.65, 14.5], [10.1, 1.57, 4.45], [7.22, 3.68, 1.86], [9.65, 12.17, 13.67], [3.37, 6.03, 2.15], [13.63, 7.86, 1.44], [5.16, 3.51, 13.87], [4.71, 0.93, 10.59], [0.67, 10.82, 6.73], [12.25, 4.1, 7.37], [12.77, 13.98, 13.54], [12.74, 10.55, 4.0], [3.49, 10.44, 0.15], [10.11, 6.91, 10.06], [8.25, 10.08, 10.74], [7.12, 0.46, 7.03], [10.47, 8.85, 4.16], [2.07, 1.93, 1.31], [10.47, 10.53, 7.42], [11.34, 6.93, 5.97], [13.8, 14.39, 3.66], [7.27, 4.32, 6.12]]}}, "density": {"method": "The volume that VASP's r²SCAN+rVV10 gave after the learned potential's quench.", "known_error": "It was about 4% under the measured density in 32 chalcogenide glasses and films.", "g_per_cm3": 5.19}, "thermal_conductivity": {"method": "Calculated by the harmonic theory of Allen and Feldman, in r²SCAN+rVV10 without spin, by our plane-wave PAW DFT code. That relaxed the cell's atoms again at its volume, to 0.003 eV/Å, and found its force constants by perturbation theory, at 300 eV and Γ. They were interpolated to 4×4×4 wavevectors, with the long-ranged forces of the Born charges. A mode's diffusivity sums its couplings to the others by the heat flux, and we gave that sum's delta function a Gaussian's standard deviation of 0.31 meV, which is four spacings of the lower half of the modes. The modes have Bose–Einstein statistics, and the structure is frozen at every temperature. Anharmonicity, the long free paths of sound waves, any electrons' heat and a film's interfaces are left out.", "known_error": "It usually reads low, and it failed its check on changes. For about 35 chalcogenide glasses and films at room temperature, it gave a median of about 0.75 of the measured value, and 0.6 to 1.15 for eight in ten. Most bulk selenides read about 0.7, as did Ge₂Sb₂Te₅, the best-measured film, while one laboratory's films and two Te-rich glasses mostly read high. It followed the changes among bulk Ge–Ga–Se glasses, but among like tellurides it did worse than assuming none. Other temperatures are unchecked, and many such glasses soften or crystallise below 600 K.", "at_300_k_w_per_m_k": 0.143, "along_x_y_and_z_at_300_k_w_per_m_k": [0.138, 0.155, 0.136], "by_temperature_w_per_m_k": {"100 K": 0.132, "150 K": 0.138, "200 K": 0.141, "250 K": 0.142, "300 K": 0.143, "400 K": 0.144, "500 K": 0.144, "600 K": 0.144}}, "dielectric_response": {"method": "Perturbation theory in r²SCAN+rVV10 by our DFT code, on one shifted k-point, with the ions' part from the harmonic modes at Γ. One soft mode can dominate that part in a cell.", "known_error": "These weren't checked against measurements, and defect levels in a quenched cell's gap can inflate them. In 99 chalcogenide cells the electronic constant was a median 6% above that of a method in VASP, and the static one 9%. In this cell, the program warned that the k-points may be too few for this response.", "electronic_dielectric_constant": 11.7, "static_dielectric_constant": 22.9, "mean_born_charges_e": {"Ge": 2.47, "Sb": 2.98, "Se": -1.97, "Te": -1.34}}, "run_times": ["r²SCAN+rVV10 relaxation, perturbation theory with a field and Allen–Feldman sums in our DFT code (103 atoms): 3,526 s on 16 vCPUs (AMD EPYC)."]}